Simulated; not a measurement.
{"formula": "SrMg2InSn", "space_group": "I4mm", "property": "optical response and colour of a metal", "method": {"name": "r²SCAN", "program": "dft", "known_error": "In our tests on 21 metals, its reflectance near 633 nm missed the measured one by 4 percentage points in the median, but by 19 to 28 in copper, TiN and AuAl₂, and in an earlier test by 38 in VN."}, "notes": ["The spectrum is that of independent particles, without local fields or spin–orbit coupling. The free electrons' damping isn't calculated, but taken as 0.1 eV. The transitions between bands are smeared by 0.1 eV, and their lifetimes, which would smooth peaks and dips, are left out.", "A reflectance is a flat surface's at normal incidence, and the colour is that of its mirror reflection in daylight. They and ε are means over polarisations. The film is free-standing and has that mean ε, and the sunlight is AM1.5G. The sphere is far smaller than the wavelength, and a value for a range is a mean over photon energy. The dip is the lowest clear local minimum from 390 to 750 nm, and its place is only rough.", "The lowest plasmon is taken as the first energy at which ε₁ rises through zero with an ε₂ under 2, or under 5 if that zero is sharp. The strongest peak of energy loss can lie far higher. Over 8 eV ε₁ often grazes zero, so the plasmon can be many eV wide, and another zero could have counted. Its energy hasn't been tested against measurement."], "values": {"unscreened_plasma_energy_of_free_electrons_eV": 4.01, "least_unscreened_plasma_energy_over_polarisations_eV": 2.72, "polarisation_of_plasmon_and_onset": "across c", "lowest_plasmon_eV": 11.38, "interband_onset_eV": null, "reflectance_percent": {"450 nm": 45, "550 nm": 53, "633 nm": 58, "650 nm": 57}, "permittivity_at_633_nm": {"ε1": -1.1, "ε2": 25}, "dip_in_reflectance": {"wavelength_nm": 450, "reflectance_percent": 45}, "interband_ε2": {"0.5 eV": 7.7, "0.75 eV": 4.1, "1 eV": 9.3, "1.25 eV": 17, "1.5 eV": 24, "2 eV": 24, "3 eV": 16, "5 eV": 4.2}, "plasmonic_quality_−ε1/ε2_at_633_nm": 0.04, "colour_CIELAB": {"L*": 79, "a*": 1, "b*": 8, "C*": 8}, "sunlight_absorbed_by_an_opaque_piece_percent": 47, "daylight_through_a_10_nm_film_percent": 24, "width_of_hyperbolic_range_eV": 0.41, "absorption_of_a_small_sphere_in_water_um2_per_um3": {"400 to 700 nm": 15, "700 to 1350 nm": 6.5}, "mean_interband_ε2_from_800_to_2500_nm": 12}, "structure": {"cell": {"a": 4.709, "c": 12.603}, "sites": [["Sr", "2a", 0, 0, 0], ["Mg", "4b", 0, 0.5, 0.2474], ["In", "2a", 0, 0, 0.3843], ["Sn", "2a", 0, 0, 0.6094]], "relaxed_in": "r²SCAN", "starting_structure": "a calculated one from the Open Quantum Materials Database"}, "ground_state": {"method": "r²SCAN", "program": "dft", "energy_above_hull_meV_per_atom": 0, "magnetic_order": "none"}, "notes_on_the_results": {"notes": ["The free electrons' plasma energy is 4.01 eV (4.5 across c and 2.7 along c). The plasmon is given for light polarised across c, where the crystal conducts best. That polarisation's ε₁ first rises through zero at 1.10 eV, but with an ε₂ of 5.8 that is too damped to count as a plasmon. The lowest zero that is sharp, or has little loss, is the plasmon at 11.38 eV.", "Up to 8 eV, the mean ε₂ of the transitions between bands has a local peak of 26 at 1.8 eV. For light polarised across c, the ε₂ of the transitions between bands is already over 1 at 0.3 eV, the lowest energy that is looked at, so no onset is given. A clear window, in which it stays under 1 just above the plasmon, is looked for only where the plasmon lies under 5 eV.", "At 633 nm, by axis, ε is 4.6 + 23i across c and −13 + 31i along c. Depending on the polarisation, it reflects 53% across c and 68% along c, a contrast of 16 points by the unrounded values.", "Between 0.5 and 5 eV, a small sphere of it in water absorbs with its most prominent peak at 1.03 eV, where its cross-section for each volume is 13 μm² per μm³ and ε is −3.0 + 5.9i for the polarisation that absorbs most. By 5 eV that cross-section has risen further, to 111. The sphere's plasmon needs ε₁ near −3.5 and a small ε₂.", "From 0.55 eV to 0.96 eV the crystal is hyperbolic: ε₁ is negative for one polarisation and positive for another, and in both larger in size than ε₂. The loss matters least at 0.70 eV, where ε is −28 + 9.3i across c and 23 + 7.3i along c. Its lower end is set by the positive ε₁, and just beyond it ε is 9.1 + 9.5i along c. Its upper end is set by the negative ε₁, and just beyond it ε is −5.8 + 6.1i across c."]}, "run_times": {"this_property": ["r²SCAN single point with independent-particle optics (5 atoms, 512 k-points, 74 bands, k·p interpolation between the k-points): 59 s on 4 vCPUs (AMD EPYC)."]}}